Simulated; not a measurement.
{"material": "amorphous Ge₁₂Sb₁₁Te₅₀Se₂₇", "family": "selector and phase-change alloys", "design": {"base": "Te", "second": "Sb", "second_percent": 11, "third": "Se", "third_percent": 27, "fourth": "Ge", "fourth_percent": 12}, "nominal_atomic_percent": {"Ge": 12.0, "Sb": 11.0, "Se": 27.0, "Te": 50.0}, "method": "One cell of this glass, which learned potentials quenched from the melt and DFT then relaxed. One cell's values scatter about the glass's. The melts were cooled under a load, which was chosen to bring six trial glasses near their measured densities. So fast a quench leaves more disorder than a real glass has, and the composition may really crystallise or unmix. VASP then calculated the cells in r²SCAN+rVV10 at one k-point, without spin. A cell counts as relaxed if no force is over 0.15 eV/Å. A learned potential proposes how the ions follow a strain or a field, and directions in which it slides are pinned. That can leave one cell's modulus a fifth too high. The moduli are Voigt's averages, an upper bound. Neighbours are counted within 0.4 Å of the sum of their covalent radii but not across four-membered rings, and their means are over the atoms. The mean bond length averages each kind of bond's median. The formation energy is from the elements' crystals and molecules, whose runs had their own cutoff and k-meshes, with no correction. The electrons' responses are plain r²SCAN's. The spectrum is of independent electrons on a finer mesh, with the empty bands raised by HSE06's shift. Tauc's line is fitted where α is 100,000 to 400,000 per cm. The index is at 1550 nm, from that spectrum alone. The index leaves out the defects' absorption, below the Tauc gap or under 0.25 eV in r²SCAN. A nearly gapless cell's index can be a fifth from the others'.", "check_against_measurements": {"summary": "Against measurements on chalcogenide films and glasses, this method's mean error, and its root-mean-square error in a change, were: density 3% low and 4% (32 cases, and 1 with no value); Young's modulus 14% low and 20% (32 cases); index 7% high and 11% (18 cases); dielectric constant κ 4% high and 24% (8 cases, and 2 with no value); Tauc gap 22% low and 29% (27 cases). Over amorphous materials of all sorts, they were 1% high and 2% for 50 bond lengths, and 1% high and 13% for 53 coordination numbers. Between like materials the Tauc gap did no better than predicting no change. There were too few cases to judge dielectric constant κ. No formation energy or thermal conductivity was compared.", "properties": {"density": {"bar": "met", "least_change_taken_as_resolved": "10%"}, "Young's modulus": {"bar": "missed, with an error in a change of 20%, against a bar of 13% and 44% for predicting no change", "least_change_taken_as_resolved": "22%"}, "refractive index": {"bar": "missed, with an error in a change of 11%, against a bar of 3.5% and 22% for predicting no change", "least_change_taken_as_resolved": "13%"}, "mean bond length": {"bar": "missed, with an error in a change of 2.7% among films, against a bar of 2% and 22% for predicting no change", "least_change_taken_as_resolved": "4%"}, "mean coordination number": {"bar": "missed, with an error in a change of 13% (15% among films), against a bar of 10% and 69% for predicting no change", "least_change_taken_as_resolved": "17%"}}, "failed": {"Tauc gap, between like materials": "an error in a change of 29%, against a bar of 9% and 24% for predicting no change"}}, "atoms_in_the_cell": {"Ge": 12, "Sb": 12, "Se": 27, "Te": 51}, "density_g_per_cm3": 5.239, "youngs_modulus_gpa": 18.448, "mean_coordination": 2.588, "mean_bond_length_angstrom": 2.683, "formation_energy_ev_per_atom": -0.032, "bulk_modulus_gpa": 16.07, "shear_modulus_gpa": 7.048, "failures": [], "structure_from_the_learned_potential": {"cubic_cell_side_angstrom": 15.023, "positions_angstrom": {"Ge": [[0.796, 4.987, 0.164], [13.446, 2.969, 4.352], [5.165, 8.213, 3.134], [13.25, 10.02, 14.585], [4.939, 7.28, 9.71], [6.212, 8.761, 14.42], [1.555, 7.916, 7.355], [9.905, 8.12, 0.312], [13.574, 5.067, 12.322], [8.735, 1.168, 14.076], [5.361, 3.9, 8.214], [9.204, 0.861, 10.698]], "Sb": [[12.731, 0.403, 1.53], [5.739, 5.019, 4.43], [1.257, 5.305, 10.249], [13.116, 6.964, 1.644], [3.68, 13.327, 4.132], [10.152, 3.704, 4.817], [2.772, 1.441, 7.77], [10.57, 9.921, 3.18], [4.667, 1.432, 11.143], [1.467, 0.691, 1.741], [6.277, 0.472, 2.151], [11.026, 4.008, 9.898]], "Se": [[9.476, 10.421, 0.71], [11.805, 3.636, 2.747], [13.611, 4.288, 14.579], [4.147, 6.329, 2.317], [8.894, 15.002, 8.605], [0.141, 1.678, 7.44], [3.216, 4.077, 7.241], [5.713, 1.573, 8.676], [9.519, 1.224, 4.911], [8.116, 14.617, 12.384], [11.247, 5.392, 12.059], [0.064, 6.23, 8.058], [5.264, 5.009, 10.377], [0.648, 7.245, 0.817], [12.281, 3.23, 6.371], [1.715, 9.925, 8.604], [13.346, 9.549, 2.038], [6.101, 9.753, 1.57], [10.151, 7.291, 2.53], [14.29, 3.614, 10.568], [6.701, 7.419, 4.782], [8.76, 0.425, 1.292], [2.265, 1.734, 10.348], [7.157, 4.607, 6.883], [12.018, 7.859, 14.177], [0.097, 6.842, 12.046], [14.671, 0.848, 14.911]], "Te": [[11.871, 12.833, 5.807], [3.534, 9.954, 4.391], [11.781, 0.873, 11.248], [7.176, 10.848, 9.138], [11.707, 14.842, 8.469], [3.278, 8.462, 11.365], [6.697, 10.804, 12.848], [13.294, 12.922, 12.209], [4.175, 7.27, 13.707], [10.833, 13.01, 3.21], [5.793, 3.134, 1.1], [11.192, 11.973, 9.771], [3.64, 1.12, 4.347], [1.402, 12.727, 2.062], [2.826, 11.316, 13.763], [6.814, 12.678, 14.791], [7.789, 4.513, 2.534], [13.459, 6.827, 4.835], [14.602, 14.426, 8.526], [0.98, 8.321, 4.791], [12.077, 7.903, 9.315], [5.106, 10.354, 6.793], [7.602, 13.05, 4.318], [7.358, 8.236, 10.028], [14.289, 0.542, 3.975], [1.843, 3.678, 2.208], [13.522, 12.706, 1.889], [11.821, 8.915, 5.839], [8.376, 3.354, 10.727], [1.447, 13.044, 5.817], [3.267, 1.532, 14.366], [2.531, 4.13, 13.431], [10.183, 6.217, 8.248], [8.025, 10.308, 4.602], [11.288, 11.804, 14.024], [2.961, 13.342, 8.163], [7.274, 3.299, 13.634], [9.492, 11.269, 7.492], [4.031, 13.223, 0.278], [10.693, 9.472, 11.102], [6.899, 1.345, 4.771], [13.874, 10.85, 5.51], [0.553, 4.497, 4.491], [2.325, 12.684, 11.427], [5.556, 13.181, 6.5], [4.898, 13.609, 10.94], [14.284, 10.781, 9.015], [4.134, 7.313, 7.195], [8.044, 6.945, 14.04], [11.213, 1.81, 13.948], [14.572, 10.498, 11.837]]}}, "structure_relaxed_by_dft": {"cubic_cell_side_angstrom": 15.151, "positions_angstrom": {"Ge": [[0.828, 5.032, 0.163], [13.378, 2.983, 4.234], [5.114, 8.313, 3.183], [13.308, 9.999, 14.766], [5.053, 7.329, 9.791], [6.208, 8.885, 14.617], [1.656, 7.919, 7.51], [9.938, 8.173, 0.519], [13.691, 5.119, 12.478], [8.825, 1.196, 14.136], [5.538, 3.994, 8.203], [9.498, 0.656, 10.787]], "Sb": [[12.784, 0.402, 1.238], [5.786, 5.13, 4.414], [1.35, 5.323, 10.503], [13.317, 6.934, 1.658], [3.882, 13.533, 4.336], [10.1, 3.767, 4.833], [2.867, 1.678, 7.731], [10.958, 9.907, 3.351], [4.821, 1.485, 11.137], [1.375, 0.718, 1.669], [6.237, 0.673, 2.087], [11.219, 4.016, 9.996]], "Se": [[9.545, 10.496, 0.854], [11.704, 3.669, 2.704], [13.735, 4.364, 14.776], [4.031, 6.406, 2.488], [9.236, 14.852, 8.711], [0.214, 1.879, 7.442], [3.38, 4.299, 7.258], [5.878, 1.65, 8.659], [9.374, 1.313, 4.983], [8.304, 14.666, 12.509], [11.344, 5.349, 12.201], [0.184, 6.237, 8.261], [5.482, 5.057, 10.4], [0.646, 7.312, 0.829], [12.262, 3.1, 6.292], [1.945, 9.891, 8.828], [13.48, 9.538, 2.159], [5.837, 9.942, 1.598], [10.247, 7.381, 2.749], [14.51, 3.609, 10.844], [6.757, 7.535, 4.714], [8.76, 0.611, 1.264], [2.424, 1.87, 10.378], [7.303, 4.79, 6.887], [12.047, 7.81, 14.487], [0.082, 6.899, 12.195], [14.801, 0.937, 14.86]], "Te": [[11.814, 13.259, 5.753], [3.528, 10.047, 4.513], [12.072, 0.674, 11.361], [7.097, 10.936, 9.302], [12.093, 14.758, 8.513], [3.333, 8.417, 11.486], [6.658, 10.923, 13.011], [13.284, 12.719, 12.121], [4.353, 7.211, 13.786], [10.782, 13.161, 3.038], [5.815, 3.268, 0.919], [11.539, 11.749, 10.015], [3.598, 1.178, 4.296], [1.089, 12.808, 2.3], [2.785, 11.671, 13.9], [6.847, 12.796, 14.933], [7.78, 4.591, 2.457], [13.543, 6.956, 5.08], [14.989, 14.947, 8.901], [0.868, 8.476, 5.041], [12.399, 7.714, 9.406], [4.975, 10.335, 6.932], [8.107, 13.073, 3.971], [7.476, 8.295, 10.059], [14.339, 0.602, 3.761], [1.767, 3.724, 2.259], [13.641, 12.78, 1.359], [11.814, 9.0, 6.091], [8.59, 3.155, 10.735], [1.287, 13.19, 5.463], [3.344, 1.51, 14.375], [2.545, 4.166, 13.554], [10.346, 6.197, 8.363], [8.277, 10.518, 4.993], [11.206, 11.651, 14.224], [2.501, 13.73, 8.058], [7.434, 3.344, 13.548], [9.177, 11.498, 7.489], [4.115, 13.565, 0.158], [10.885, 9.292, 11.152], [6.784, 1.434, 4.74], [13.658, 11.195, 5.812], [0.335, 4.532, 4.488], [2.535, 12.736, 11.312], [5.193, 13.339, 6.828], [5.045, 13.757, 11.04], [14.667, 10.65, 9.291], [4.259, 7.383, 7.249], [8.073, 7.06, 14.327], [11.327, 1.834, 13.944], [14.751, 10.319, 12.115]]}}, "run_times": ["melt and quench on a learned NEP in LAMMPS, and an anneal on PET-MAD-S 1.6, 6 runs (96 to 102 atoms): 849 to 1,585 s each on 4 vCPUs (AMD EPYC).", "r²SCAN+rVV10 relaxation in VASP, 6 runs (96 to 102 atoms): 719 to 2,515 s each on 16 vCPUs (AMD EPYC, Intel Xeon).", "r²SCAN response to a field in VASP, 2 runs (96 to 102 atoms): 2,792 to 3,506 s each on 16 vCPUs (AMD EPYC, Intel Xeon).", "r²SCAN+rVV10 force constants in VASP, 2 runs (96 to 102 atoms): 700 to 731 s each on 16 vCPUs (AMD EPYC, Intel Xeon).", "r²SCAN+rVV10 elastic constants in VASP, 6 runs (96 to 102 atoms): 1,008 to 1,611 s each on 16 vCPUs (AMD EPYC, Intel Xeon).", "HSE06 levels in VASP, 4 runs (96 to 102 atoms): 191 to 362 s each on 16 vCPUs (AMD EPYC, Intel Xeon).", "r²SCAN optical spectrum in VASP, 4 runs (96 to 102 atoms): 758 to 1,196 s each on 16 vCPUs (AMD EPYC).", "r²SCAN response to a field in VASP, with no result, 2 runs: 133 to 227 s each on 16 vCPUs (AMD EPYC)."]}